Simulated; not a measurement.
{"formula": "Zn2AlAsO6", "space_group": "C2/c", "property": "refractive index and optical absorption", "method": {"name": "r²SCAN by independent particles, moved to HSE06's gap, without excitons, local fields, phonons or spin–orbit coupling", "program": "dft", "known_error": "In our tests on 54 crystals with direct gaps over 1.2 eV, it missed the refractive index measured below the gap by 3% on average, while Abbe numbers were about a quarter too high, and absorption near the edge was often only half the measured."}, "notes": ["The remaining notes are on the crystal's structure and ground state.", "The gap in r²SCAN is typically 20 to 30% too narrow, by our tests."], "values": {"refractive_index_at_long_wavelengths": 1.86, "electronic_permittivity": 3.45, "refractive_index_at_589_nm": 1.89, "refractive_index_at_589_nm_by_polarisation": {"at 15° from a": 1.87, "at 23° from c": 1.89, "along b": 1.9}, "birefringence_at_long_wavelengths": 0.023, "birefringence_at_589_nm": 0.024, "abbe_number": 43, "onset_of_direct_absorption_at_1_per_μm_eV": 4.43, "onset_above_band_gap_eV": 0.12, "onset_of_direct_absorption_at_10_per_μm_eV": 5.19, "direct_absorption_at_589_nm_per_μm": 0, "efficiency_of_an_ideal_solar_cell_0.5_μm_thick_by_direct_absorption_percent": 0.0}, "structure": {"cell": {"a": 9.525, "b": 8.597, "c": 4.989, "beta": 97.34}, "sites": [["Zn", "8f", 0.1886, 0.0986, 0.2906], ["Al", "4e", 0, 0.4146, 0.25], ["As", "4e", 0, 0.7623, 0.25], ["O", "8f", 0.1003, 0.2667, 0.0804], ["O", "8f", 0.1033, 0.4153, 0.6149], ["O", "8f", 0.1238, 0.105, 0.6459]], "relaxed_in": "r²SCAN", "starting_structure": "a calculated one from the Alexandria database"}, "ground_state": {"method": "r²SCAN", "program": "dft", "energy_above_hull_meV_per_atom": 41, "magnetic_order": "none"}, "notes_on_the_results": {"notes": ["Every transition is moved up by 1.27 eV, which makes the least direct gap 4.39 eV, as in HSE06. The band gap in HSE06 is 4.32 eV, and without phonons nothing is absorbed between the two.", "The transition across r²SCAN's least direct gap, at Γ, is allowed: its Kane energy 2|p|²/m is 2.20 eV, as a mean over polarisations.", "Some polarisation reaches 1 per μm at 4.39 eV, and at 4.74 eV all of them do, a spread of 0.35 eV. The first polarisation lies at 24° from a and the last at 15° from c, 89° apart.", "Up to 11 eV, the mean ε₂, smoothed, has peaks of 1.4 at 6.4 eV and 2.9 at 10.5 eV.", "The onsets share the error of HSE06's gap. In our tests on crystals other than halides to which it gave 4 to 6 eV, HSE06 missed 14 measured band gaps by 0.4 eV on average, nearly always too narrow, and 28 edges of absorption by as much, either way."]}, "run_times": {"this_property": ["HSE06 single point with band energies (20 atoms, 36 k-points, bands at 6 k-points): 50 s on 16 vCPUs (AMD EPYC).", "r²SCAN single point with independent-particle optics, 2 runs (20 atoms, 90 k-points): 23 s (1 k-point for the optics, 29 empty bands) and 10 min (50 empty bands) on 4 vCPUs (AMD EPYC).", "Together these used 55 vCPU-minutes."]}}